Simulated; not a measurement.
{"formula": "SrCaAg2As2", "space_group": "P-3m1", "property": "refractive index and optical absorption", "method": {"name": "r²SCAN by independent particles, moved to HSE06's gap, without excitons, local fields, phonons or spin–orbit coupling", "program": "dft"}, "notes": ["Optical spectrum by independent particles, in the DFT code with r²SCAN, without excitons, local fields, phonons or spin–orbit coupling. Every transition is moved up by 0.24 eV, which makes the least direct gap 0.34 eV, as in HSE06. That is also its band gap."], "caution": "Some of these results are doubtful; see the notes after them.", "values": {"refractive_index_at_589_nm": null, "onset_of_direct_absorption_at_1_per_μm_eV": null}, "structure": {"cell": {"a": 4.499, "c": 8.063}, "sites": [["Sr", "1a", 0, 0, 0], ["Ca", "1b", 0, 0, 0.5], ["Ag", "2d", "1/3", "2/3", 0.2707], ["As", "2d", "1/3", "2/3", 0.7408]], "relaxed_in": "r²SCAN", "starting_structure": "a calculated one from the Open Quantum Materials Database"}, "ground_state": {"method": "r²SCAN", "program": "dft", "energy_above_hull_meV_per_atom": 19, "magnetic_order": "none"}, "notes_on_the_results": {"notes": ["The unshifted direct gap is under 0.15 eV. The dipoles grow as one over that gap, and a shift doesn't shrink them, so the absorption near the edge can be far too high. So none of the figures in these notes is given as a value.", "The transition across r²SCAN's least direct gap, at Γ, is allowed: its Kane energy 2|p|²/m is 7.47 eV, as a mean over polarisations (11 across c and 0.00 along c). That is summed over the 2 transitions within about 0.03 eV of the lowest.", "Averaged over polarisations, absorption reaches 1 per μm (10⁴ cm⁻¹) at 0.36 eV, which is 0.02 eV above the band gap of 0.34 eV, and 10 per μm at 1.81 eV. At 589 nm (2.10 eV) it is 13 per μm.", "Some polarisation reaches 1 per μm at 0.35 eV, and at 2.03 eV all of them do, a spread of 1.68 eV. By axis, it is first reached at 0.35 eV across c and 2.03 eV along c.", "Up to 7 eV, the mean ε₂ has a peak of 24 at 3.1 eV.", "With the ions held, the mean permittivity is 14.03 in the static limit, for a long-wave index of 3.75 and a birefringence of 0.943. At 589 nm the mean refractive index is 3.90 (3.91 across c and 3.93 along c), with a birefringence of 0.013. That photon's energy lies above the direct gap, so the index there is the real part of a complex one, and can change fast with the wavelength. The mean index rises by 0.6499 from 656 to 486 nm, for an Abbe number of 4.5, which doesn't count, since the crystal absorbs at or near those wavelengths.", "Sunlight (AM1.5G) offers 68.0 mA/cm² above the band gap of 0.34 eV, of which a film 500 nm thick on a mirror, with no reflection at its front, absorbs 66.5. With only the radiative loss of a perfect absorber with that gap, the film's efficiency would be 6.8%.", "The shift exceeds the gap that it corrects, so the strength of the absorption near the edge is uncertain.", "The remaining notes are on the crystal's structure and ground state.", "In r²SCAN, a gap as narrow as this crystal's is often half the real one, or less."], "on_the_method": {"known_error": "Our tests don't cover a spectrum that fails its checks."}}, "run_times": {"this_property": ["HSE06 single point (6 atoms, 144 k-points): 19 s on 16 vCPUs (AMD EPYC).", "HSE06 single point with band energies, 2 runs (6 atoms, 144 k-points, bands at 4 k-points): 28 to 35 s each on 16 vCPUs (AMD EPYC).", "r²SCAN single point with independent-particle optics, 2 runs (6 atoms, 450 k-points): 16 s (1 k-point for the optics, 19 empty bands) and 3.6 min (37 empty bands) on 4 vCPUs (AMD EPYC).", "Together these used 38 vCPU-minutes."]}}